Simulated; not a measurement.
{"formula": "K2FeIO6", "space_group": "Fm-3m", "property": "effective masses", "method": {"name": "r²SCAN without spin–orbit coupling or phonons, as the bare bands' conductivity masses, averaged over each edge's carriers at 300 K", "program": "The DFT code and BoltzTraP2 26.3.1", "known_error": "We have no test on magnets, whose masses depend strongly on the functional."}, "notes": ["The distance to the next band is the least at one k-point, among the states within 0.1 eV of the edge.", "The masses are averaged over magnetic domains.", "The moments are held in their order, which a real crystal may have lost at 300 K. Another order, even of nearly the same energy, can halve or double a heavy mass.", "The remaining notes are on the crystal's structure and ground state.", "r²SCAN can choose the wrong magnetic order, or give one to a crystal that really has none."], "caution": "Some of these results are doubtful; see the notes after them.", "structure": {"cell": {"a": 7.84}, "sites": [["K", "8c", 0.25, 0.25, 0.25], ["Fe", "4a", 0, 0, 0], ["I", "4b", 0.5, 0.5, 0.5], ["O", "24e", 0.2588, 0, 0]], "relaxed_in": "r²SCAN", "starting_structure": "a calculated one from the Alexandria database"}, "values": {"electron_mass_mₑ": 0.73, "electron_density_of_states_mass_mₑ": 0.71, "effective_density_of_conduction_states_at_300_K_per_cm3": 1.5e+19, "distance_to_the_next_conduction_band_of_its_spin_eV": 0.46, "hole_mass_mₑ": 1.6, "hole_density_of_states_mass_mₑ": 3.2, "effective_density_of_valence_states_at_300_K_per_cm3": 1.5e+20, "distance_to_the_next_valence_band_of_its_spin_eV": 0.05}, "ground_state": {"method": "r²SCAN", "program": "dft", "energy_above_hull_meV_per_atom": 60, "magnetic_order": "antiferromagnetic"}, "notes_on_the_results": {"notes": ["The gap of these bands, 1.15 eV, is well under HSE06's, 2.32, but HSE06 can overstate the gaps of such compounds, so either may be the nearer.", "The magnetic cell is twice as large as the crystal's primitive cell. That folds the bands, so the next band can be the same one, brought from another wavevector.", "The remaining notes are on the crystal's structure and ground state.", "In its magnetic order, a distortion strains the crystal by up to 0.2%, which is averaged out in the structure that is given.", "Without a U, the gap in r²SCAN of a compound with moments on an open d shell can be several times too narrow."]}, "run_times": {"this_property": ["r²SCAN single point with band energies, 5 runs (20 atoms, 150 k-points, spin-polarised): from 21 s (bands at 32 k-points) to 70 s (bands at 320 k-points) on 16 vCPUs (Intel Xeon), summing to 3.7 min.", "BoltzTraP2, band interpolation and Boltzmann transport (20 atoms, 14 bands, 417 irreducible k-points): 4 s on 4 vCPUs (AMD EPYC).", "Together these used 59 vCPU-minutes."]}}